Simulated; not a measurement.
{"material": "amorphous Ca₀.₉Mg₀.₁O₁ on 4H-SiC", "family": "amorphous insulators on GaN and silicon carbide", "design": {"channel": "4H-SiC", "host": "Ca", "guest": "Mg", "share": 0.1, "nitrogen": 0}, "what": "one cell of amorphous Ca₀.₉Mg₀.₁O₁", "formula": "Ca51Mg6O57", "method": "Quenched from the melt with the learned potential PET-MAD, which also gave the vibrations, and relaxed with its cell in r²SCAN (our DFT code). The gap with vibrations is from one snapshot, so its difference from the gap at rest is noisy. A gap is at Γ. It passes over one filled level for every 20 anions, and up to as many empty ones that are spread over fewer than ten atoms. Our DFT code is version 0.2.0, and VASP is version 6.6.1, in our patched build r10. PET-MAD gives forces in two ways, as the gradient of its energy and by a quicker direct prediction, which needn't agree with it. This cell was quenched with the gradient, and the glasses in the method's own check against measurements with the direct forces. The optical permittivity is from r²SCAN in VASP.", "check_against_measurements": {"summary": "Barriers for holes were compared with 18 photoemission values from three groups, mostly of simple oxides on GaN. A change of insulator within one group's values was 0.63 eV off, against 1.03 eV for predicting no change, but among the metal oxides alone it was hardly better than predicting no change. Barriers for electrons failed the same check (1.6 eV off, no better than no change), and oxynitrides, the interface's own dipole and the other properties are unchecked.", "properties": {"barrier for holes": {"bar": "missed, with an error in a change of 0.63 eV, where 0.5 was allowed and predicting no change gives 1.03", "least_change_taken_as_resolved": "0.65 eV"}}, "failed": {"barrier for electrons": "an error in a change of 1.63 eV, against a bar of 0.50 and 1.60 for predicting no change"}}, "known_limit": "Against 12 measured cases on GaN and SiC, ten of this method's conduction edges were within about 0.8 eV, as often high as low. MgO's was about 3 eV too low, and that of an oxide of Al and Ti 1.5 eV too high. So a change in the barrier for electrons between insulators was no better than predicting none.", "caveats": ["By our own rule, a cell is partly crystallised if its cations' strongest Bragg peak is over half a perfect crystal's. Glassy ones have 0.15 to 0.4 of it, and some lie between.", "The hybrid's gaps of these glasses can miss those of real films by about 2 eV either way. Silica's is 9.9 eV against a measured 8.9 (Afanas'ev and Stesmans, 2000), and MgO's barriers on GaN are 2.3 eV for holes and 0.1 for electrons, against a measured 1.2 and 2.8 (Supardan and colleagues, 2019)."], "quench_ps": 13.8, "partly_crystallised": false, "density_g_cm3": 2.95, "optical_permittivity_zz": 3.304, "gap_ev": {"r2scan": 3.419, "hse06": 4.345, "dielectric_dependent_pbe0": 5.524, "dielectric_dependent_pbe0_with_vibrations": 5.383}, "cations": {"Ca": {"anions_around": 5.294, "median_bond_angstrom": 2.361}, "Mg": {"anions_around": 4.0, "median_bond_angstrom": 1.966}}, "largest_force_left_ev_angstrom": 0.031, "structure_from_learned_potential": {"lattice_angstrom": [[12.064, 0.0, 0.0], [0.0, 12.064, 0.0], [0.0, 0.0, 12.064]], "sites_fractional": [["Ca", 0.4813, 0.6177, 0.509], ["Ca", 0.6557, 0.7394, 0.0221], ["Ca", 0.0072, 0.0972, 0.0428], ["Ca", 0.3037, 0.4948, 0.7319], ["Ca", 0.8425, 0.2267, 0.5785], ["O", 0.4814, 0.2036, 0.4996], ["O", 0.3715, 0.3102, 0.0282], ["O", 0.0957, 0.8825, 0.4048], ["Ca", 0.4777, 0.0014, 0.1498], ["Ca", 0.565, 0.1607, 0.672], ["O", 0.6484, 0.1001, 0.8334], ["O", 0.6872, 0.314, 0.6625], ["Ca", 0.5936, 0.178, 0.3439], ["O", 0.0568, 0.6686, 0.5282], ["O", 0.919, 0.3943, 0.8766], ["O", 0.6132, 0.8115, 0.7731], ["O", 0.5175, 0.6265, 0.9395], ["O", 0.1472, 0.7707, 0.9819], ["O", 0.0023, 0.6902, 0.2439], ["Ca", 0.793, 0.7507, 0.7673], ["O", 0.1354, 0.0318, 0.9139], ["Ca", 0.9625, 0.8155, 0.9536], ["Ca", 0.2847, 0.2557, 0.6687], ["Ca", 0.124, 0.0457, 0.5364], ["Ca", 0.5043, 0.2007, 0.9247], ["Ca", 0.7378, 0.0058, 0.1805], ["Ca", 0.7759, 0.2714, 0.847], ["O", 0.1116, 0.2613, 0.0347], ["Mg", 0.441, 0.2499, 0.1603], ["Ca", 0.4735, 0.468, 0.0382], ["O", 0.8765, 0.9148, 0.8239], ["Ca", 0.9916, 0.8829, 0.2233], ["Ca", 0.2431, 0.8089, 0.5213], ["O", 0.7924, 0.5658, 0.7408], ["O", 0.5175, 0.39, 0.2085], ["O", 0.9829, 0.2907, 0.2727], ["O", 0.1491, 0.1791, 0.4139], ["Ca", 0.3393, 0.6996, 0.9937], ["O", 0.1445, 0.4215, 0.6166], ["Ca", 0.2427, 0.9286, 0.0221], ["O", 0.3921, 0.0512, 0.9905], ["Ca", 0.2562, 0.1801, 0.933], ["O", 0.8579, 0.9656, 0.3069], ["Ca", 0.8323, 0.3627, 0.3441], ["Ca", 0.2212, 0.5485, 0.4993], ["O", 0.5263, 0.7995, 0.5073], ["O", 0.304, 0.6645, 0.6339], ["O", 0.4777, 0.6457, 0.3176], ["O", 0.3199, 0.5816, 0.1372], ["Ca", 0.0749, 0.3469, 0.4415], ["Ca", 0.7857, 0.0141, 0.7009], ["O", 0.9072, 0.3965, 0.521], ["Mg", 0.0792, 0.7218, 0.3777], ["O", 0.3745, 0.439, 0.4837], ["O", 0.924, 0.0451, 0.5491], ["O", 0.771, 0.1914, 0.3977], ["Ca", 0.3761, 0.4841, 0.2952], ["Ca", 0.518, 0.9487, 0.8778], ["O", 0.2531, 0.5803, 0.8839], ["Mg", 0.6308, 0.8484, 0.616], ["O", 0.3548, 0.1554, 0.2591], ["O", 0.3425, 0.8639, 0.1837], ["Mg", 0.346, 0.7152, 0.2496], ["O", 0.0173, 0.6447, 0.8108], ["O", 0.8988, 0.1696, 0.7542], ["Ca", 0.9502, 0.356, 0.0696], ["Ca", 0.9628, 0.1146, 0.3422], ["O", 0.6297, 0.0113, 0.5917], ["Ca", 0.0509, 0.297, 0.7805], ["Ca", 0.7623, 0.9915, 0.4531], ["Ca", 0.4797, 0.9889, 0.4796], ["O", 0.2041, 0.4076, 0.3154], ["O", 0.6231, 0.9245, 0.0386], ["O", 0.6115, 0.3623, 0.942], ["Ca", 0.5339, 0.3809, 0.5529], ["O", 0.6964, 0.6941, 0.1975], ["O", 0.8261, 0.6755, 0.9637], ["Ca", 0.1592, 0.2381, 0.2169], ["Ca", 0.324, 0.2543, 0.4112], ["Ca", 0.1398, 0.5623, 0.2103], ["Ca", 0.1838, 0.7448, 0.7734], ["O", 0.0525, 0.516, 0.0545], ["O", 0.2338, 0.6717, 0.3579], ["O", 0.236, 0.3385, 0.8223], ["Ca", 0.8625, 0.6172, 0.1469], ["O", 0.1552, 0.1413, 0.6945], ["O", 0.7886, 0.4443, 0.1832], ["O", 0.5029, 0.5248, 0.6873], ["O", 0.4022, 0.1449, 0.765], ["O", 0.3015, 0.9821, 0.5016], ["O", 0.6395, 0.4931, 0.4487], ["Ca", 0.9723, 0.8446, 0.5555], ["Ca", 0.9988, 0.5422, 0.6461], ["Ca", 0.0237, 0.0263, 0.7668], ["Ca", 0.6259, 0.5053, 0.8224], ["O", 0.0984, 0.047, 0.1985], ["Mg", 0.8916, 0.5525, 0.8721], ["O", 0.5825, 0.1632, 0.1519], ["O", 0.7906, 0.8375, 0.5945], ["O", 0.351, 0.8411, 0.8441], ["O", 0.8949, 0.9415, 0.07], ["O", 0.1307, 0.8916, 0.6672], ["Ca", 0.5982, 0.7885, 0.3258], ["Ca", 0.4605, 0.7046, 0.7638], ["O", 0.8284, 0.1906, 0.0296], ["Ca", 0.2164, 0.4158, 0.99], ["Ca", 0.2792, 0.9974, 0.7474], ["Ca", 0.6914, 0.304, 0.1011], ["Ca", 0.6317, 0.5326, 0.2693], ["Ca", 0.7717, 0.0203, 0.9499], ["Ca", 0.239, 0.9957, 0.3105], ["Ca", 0.7543, 0.478, 0.5883], ["Mg", 0.1059, 0.6189, 0.9458], ["O", 0.5966, 0.9825, 0.3234]]}, "structure_after_r2scan": {"lattice_angstrom": [[11.951, 0.193, 0.399], [0.193, 11.92, -0.24], [0.399, -0.24, 12.278]], "sites_fractional": [["Ca", 0.4725, 0.615, 0.5103], ["Ca", 0.645, 0.726, 0.0204], ["Ca", 0.0054, 0.1019, 0.0545], ["Ca", 0.3005, 0.4902, 0.7187], ["Ca", 0.8331, 0.2395, 0.575], ["O", 0.4573, 0.2029, 0.533], ["O", 0.3708, 0.3127, 0.0315], ["O", 0.1017, 0.8876, 0.4009], ["Ca", 0.4833, 0.9973, 0.1455], ["Ca", 0.5719, 0.1656, 0.6868], ["O", 0.6594, 0.1052, 0.8365], ["O", 0.6787, 0.3299, 0.669], ["Ca", 0.5828, 0.1687, 0.3174], ["O", 0.0541, 0.6746, 0.5281], ["O", 0.929, 0.4033, 0.8719], ["O", 0.6035, 0.8123, 0.7694], ["O", 0.5139, 0.6212, 0.9323], ["O", 0.131, 0.7759, 0.0133], ["O", 0.0017, 0.6861, 0.2518], ["Ca", 0.7856, 0.7617, 0.7744], ["O", 0.1368, 0.0308, 0.9157], ["Ca", 0.959, 0.8225, 0.945], ["Ca", 0.3161, 0.2246, 0.6766], ["Ca", 0.1267, 0.0495, 0.5436], ["Ca", 0.5163, 0.1965, 0.9412], ["Ca", 0.7495, 0.9065, 0.1877], ["Ca", 0.7898, 0.2757, 0.8482], ["O", 0.1174, 0.2643, 0.0438], ["Mg", 0.4406, 0.2555, 0.1577], ["Ca", 0.4735, 0.4703, 0.0376], ["O", 0.8717, 0.9289, 0.8294], ["Ca", 0.0176, 0.8695, 0.2047], ["Ca", 0.2413, 0.8069, 0.5157], ["O", 0.7939, 0.5716, 0.7422], ["O", 0.5234, 0.3944, 0.2015], ["O", 0.9791, 0.2692, 0.2878], ["O", 0.1526, 0.1689, 0.4101], ["Ca", 0.3297, 0.7018, 0.9924], ["O", 0.1332, 0.423, 0.6138], ["Ca", 0.2359, 0.9376, 0.038], ["O", 0.3882, 0.0527, 0.0059], ["Ca", 0.2616, 0.1784, 0.9347], ["O", 0.8691, 0.9449, 0.3084], ["Ca", 0.8202, 0.3606, 0.3448], ["Ca", 0.2126, 0.5447, 0.4943], ["O", 0.5261, 0.7998, 0.5171], ["O", 0.2998, 0.6608, 0.6247], ["O", 0.4711, 0.6453, 0.3168], ["O", 0.3208, 0.579, 0.132], ["Ca", 0.063, 0.3407, 0.4404], ["Ca", 0.7903, 0.0195, 0.7008], ["O", 0.8952, 0.408, 0.5166], ["Mg", 0.0772, 0.7241, 0.3789], ["O", 0.3807, 0.4426, 0.4745], ["O", 0.9184, 0.0519, 0.5328], ["O", 0.7341, 0.2053, 0.41], ["Ca", 0.373, 0.4854, 0.2945], ["Ca", 0.5098, 0.9499, 0.8754], ["O", 0.2496, 0.5862, 0.8757], ["Mg", 0.6331, 0.8506, 0.6171], ["O", 0.3801, 0.1636, 0.2729], ["O", 0.3467, 0.8601, 0.1832], ["Mg", 0.343, 0.7112, 0.2431], ["O", 0.017, 0.6542, 0.8162], ["O", 0.9082, 0.1827, 0.7322], ["Ca", 0.9526, 0.3631, 0.0526], ["Ca", 0.9822, 0.0876, 0.3463], ["O", 0.6344, 0.0147, 0.5957], ["Ca", 0.0645, 0.3072, 0.7563], ["Ca", 0.7566, 0.0119, 0.4432], ["Ca", 0.4795, 0.002, 0.4953], ["O", 0.1998, 0.4047, 0.3222], ["O", 0.6225, 0.9119, 0.0326], ["O", 0.6178, 0.3616, 0.9421], ["Ca", 0.5437, 0.3725, 0.5361], ["O", 0.6974, 0.7158, 0.2003], ["O", 0.8262, 0.6818, 0.9722], ["Ca", 0.1596, 0.2364, 0.2187], ["Ca", 0.317, 0.2614, 0.4222], ["Ca", 0.1395, 0.5553, 0.2108], ["Ca", 0.1814, 0.7394, 0.7636], ["O", 0.0533, 0.5211, 0.0565], ["O", 0.2312, 0.6628, 0.3532], ["O", 0.2493, 0.337, 0.8147], ["Ca", 0.8706, 0.6197, 0.1463], ["O", 0.164, 0.1379, 0.699], ["O", 0.7954, 0.4473, 0.1804], ["O", 0.508, 0.5243, 0.6732], ["O", 0.4108, 0.1144, 0.7815], ["O", 0.3031, 0.9767, 0.493], ["O", 0.6477, 0.4933, 0.4356], ["Ca", 0.9692, 0.8547, 0.5527], ["Ca", 0.986, 0.5521, 0.6448], ["Ca", 0.0219, 0.0384, 0.7795], ["Ca", 0.6232, 0.4836, 0.8055], ["O", 0.1185, 0.0368, 0.1877], ["Mg", 0.8878, 0.5604, 0.8698], ["O", 0.5823, 0.1647, 0.1238], ["O", 0.7951, 0.8327, 0.6082], ["O", 0.3422, 0.8352, 0.85], ["O", 0.8975, 0.9437, 0.0747], ["O", 0.1264, 0.8936, 0.6678], ["Ca", 0.5756, 0.7911, 0.3381], ["Ca", 0.4617, 0.6984, 0.7658], ["O", 0.8429, 0.2047, 0.0125], ["Ca", 0.2197, 0.4187, 0.9818], ["Ca", 0.2691, 0.9835, 0.7615], ["Ca", 0.6948, 0.3101, 0.0976], ["Ca", 0.6338, 0.5386, 0.2652], ["Ca", 0.7603, 0.0324, 0.9712], ["Ca", 0.2496, 0.9965, 0.3152], ["Ca", 0.7424, 0.5044, 0.5825], ["Mg", 0.1006, 0.6264, 0.9501], ["O", 0.5943, 0.9806, 0.3237]]}, "run_times": ["r²SCAN and HSE06 on the channel's crystal in our DFT code (8 atoms): 8 s on 16 vCPUs (Intel Xeon).", "melt and quench of the insulator on the channel with PET-MAD, 10 runs (286 atoms): 1,322 to 2,205 s each on 16 vCPUs (AMD EPYC).", "r²SCAN relaxation of the stack in our DFT code, 10 runs (382 atoms): 250 to 1,157 s each on 16 vCPUs (AMD EPYC, Intel Xeon).", "melt, quench and vibrations of the glass with PET-MAD, on its energy's gradient, 6 runs (114 atoms): 2,410 to 3,316 s each on 4 vCPUs (AMD EPYC).", "r²SCAN relaxation of the glass in our DFT code, 6 runs (114 atoms): 103 to 361 s each on 16 vCPUs (AMD EPYC, Intel Xeon).", "levels of the glass in our DFT code, once with HSE06 and twice with dielectric-dependent PBE0, 6 runs (114 atoms): 290 to 635 s each on 16 vCPUs (AMD EPYC, Intel Xeon)."]}